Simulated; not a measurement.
{"formula": "BiNi2Se3", "space_group": "P-3m1", "property": "altermagnetism and spin splitting", "method": {"name": "r²SCAN", "program": "dft", "known_error": "Its classing of a given order agreed with a second analysis for all 137 antiferromagnets in our tests, so it is as sure as the calculated order and structure."}, "notes": ["The values leave out spin–orbit coupling.", "The remaining notes are on the crystal's structure and ground state.", "Without a U, r²SCAN can turn an insulating sulfide or selenide with moments into a metal, as r²SCAN did GaV₄S₈ in our tests, though most such metals had no gap in HSE06 either.", "r²SCAN can give a metal moments that are too large, or that the real one lacks, and can choose the wrong order."], "values": {"is_altermagnet": false, "largest_spin_moment_within_a_sphere_μB": 1.07}, "structure": {"cell": {"a": 7.32, "c": 5.195}, "sites": [["Bi", "2d", "1/3", "2/3", 0.3358], ["Ni", "1a", 0, 0, 0], ["Ni", "3e", 0.5, 0, 0], ["Se", "6i", 0.176, 0.824, 0.7765]], "relaxed_in": "r²SCAN", "starting_structure": "a calculated one from the Alexandria database"}, "ground_state": {"method": "r²SCAN", "program": "dft", "energy_above_hull_meV_per_atom": 57, "magnetic_order": "antiferromagnetic"}, "notes_on_the_results": {"notes": ["In the calculated order, spins are opposed in all of the Ni1–Ni1 pairs at 5.19 Å and in 2/3 at 7.32 Å. An element's sites are numbered as they come in the structure. The real crystal's pattern can be another.", "It isn't an altermagnet, since a translation takes one spin's atoms to the other's, which makes the two spins' bands the same at every k-point. None of the orders that were searched is one."]}}